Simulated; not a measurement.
{"formula": "ZrMoO4", "space_group": "I4_1/amd", "property": "refractive index and optical absorption", "method": {"name": "r²SCAN+U by independent particles, moved to HSE06's gap, without excitons, local fields, phonons or spin–orbit coupling", "program": "dft", "known_error": "We have no test on magnets, and in our tests on 54 other crystals with direct gaps over 1.2 eV, it missed the refractive index measured below the gap by 3% on average."}, "notes": ["Those differ slightly, which adds to the error of any difference between the runs, and can by itself fail a check.", "In a magnet one shift for all transitions is crude, and those within an ion's own shell, which colour many such crystals, are missing.", "The onsets share the error of HSE06's gap. In our one test on a magnet of a 4d or 5d metal HSE06's gap was about 2 eV wider than the measured one, and in 44 magnetic insulators of 3d metals it missed by 0.7 eV on average.", "Coordinates of k are in the reciprocal axes of the conventional cell.", "The remaining notes are on the crystal's structure and ground state.", "The gap in r²SCAN+U may be too narrow, but a U on Mo or W can also open a gap in a crystal that is really a metal.", "r²SCAN+U can choose the wrong magnetic order, or give one to a crystal that really has none."], "caution": "Some of these results are doubtful; see the notes after them.", "values": {"refractive_index_at_long_wavelengths": 2.43, "electronic_permittivity": 5.92, "refractive_index_at_589_nm": 2.52, "refractive_index_at_589_nm_by_polarisation": {"across c": 2.52, "along c": 2.53}, "birefringence_at_long_wavelengths": 0.014, "birefringence_at_589_nm": 0.019, "abbe_number": 22, "onset_of_direct_absorption_at_1_per_μm_eV": 3.56, "onset_above_band_gap_eV": 0.54, "onset_of_direct_absorption_at_10_per_μm_eV": 4.39, "direct_absorption_at_589_nm_per_μm": 0, "efficiency_of_an_ideal_solar_cell_0.5_μm_thick_by_direct_absorption_percent": 0.8}, "structure": {"origin_choice": 2, "cell": {"a": 5.018, "c": 10.034}, "sites": [["Zr", "4a", 0, 0.75, 0.125], ["Mo", "4b", 0, 0.25, 0.375], ["O", "16f", 0.2562, 0, 0]], "relaxed_in": "r²SCAN+U (U = 2.7 eV on Mo)", "starting_structure": "a calculated one from the Alexandria database"}, "ground_state": {"method": "r²SCAN+U", "program": "dft", "energy_above_hull_meV_per_atom": 46, "magnetic_order": "ferromagnetic"}, "notes_on_the_results": {"notes": ["Every transition is moved up by 0.29 eV, which makes the least direct gap 3.48 eV, as in HSE06. The band gap in HSE06 is 3.02 eV, and without a phonon or the flip of a spin nothing is absorbed between the two.", "The transition across r²SCAN+U's least direct gap, at a point near k = (0.4, 0.4, 0.37), is weak: its Kane energy 2|p|²/m is 0.01 eV, as a mean over polarisations (0.02 across c and 0.00 along c). The first transition at that point whose mean Kane energy is 1 eV or more lies 1.86 eV higher.", "The polarisations' onsets lie close together: their spread, from where one reaches 1 per μm to where all do, is 0.07 eV.", "Up to 10 eV, the mean ε₂, smoothed, has peaks of 8.6 at 6.5 eV and 8.6 at 9.3 eV.", "Sunlight (AM1.5G) offers 1.7 mA/cm² above the band gap of 3.02 eV, of which a film 500 nm thick on a mirror, with no reflection at its front, absorbs 0.3 by direct transitions. With only the radiative loss of a perfect absorber with that gap, a film's efficiency would be 0.8%.", "HSE06 can hold up moments and open a false gap in a compound of a 4d or 5d metal that is really a metal, as many ruthenates and molybdates are.", "The remaining notes are on the crystal's structure and ground state.", "The gap depends on the magnetic order: on the k-points of the final runs in r²SCAN+U, an order with opposed spins at +1.4 meV per Mo has a gap about 0.4 eV wider than the given order's."]}, "run_times": {"this_property": ["HSE06 single point with band energies (12 atoms, 75 k-points, bands at 8 k-points, spin-polarised): 24 s on 16 vCPUs (AMD EPYC).", "PBEsol+U single point, 2 runs (12 atoms, 16 k-points, spin-polarised): 4 to 6 s each on 4 vCPUs (AMD EPYC).", "PBEsol+U search for the lowest filling of the orbitals (12 atoms, 16 k-points, spin-polarised, light settings): 3 s on 4 vCPUs (AMD EPYC).", "HSE06 single point with band energies (12 atoms, 75 k-points, bands at 8 k-points, spin-polarised): 1.9 min on 16 vCPUs (AMD EPYC).", "r²SCAN+U single point with independent-particle optics, 2 runs (12 atoms, 288 k-points, spin-polarised): 30 s (1 k-point for the optics, 38 empty bands) and 5.2 min (51 empty bands) on 4 vCPUs (AMD EPYC).", "Together these used 60 vCPU-minutes."]}}